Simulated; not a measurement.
{"formula": "NH4BePO4", "space_group": "Pna2_1", "property": "dielectric response", "method": {"name": "r²SCAN perturbation theory, at 0 K", "program": "dft"}, "notes": ["Harmonic stretches of bonds to H lie several per cent above the real ones.", "Any group that turns in the real crystal, and would add to the static permittivity, is held here in one orientation.", "The indices and the reflectance, at normal incidence, hold well below the gap and above the vibrations, and the polarisability is by Clausius and Mossotti's relation. A single permittivity is a mean over directions, and the single index and the reflectance follow from the mean electronic permittivity. The principal indices are listed lowest first, and the birefringence is their spread.", "Tensors have x along a and y in the plane of a and b, and a Born tensor is that of the atom at its site's listed position, with a row for each direction of the field. An element's sites are numbered in the structure's order.", "The listed frequencies are harmonic, at Γ and transverse, with each degenerate set given once. Stability away from Γ wasn't calculated.", "The static permittivity is for a cell that keeps its shape, so it leaves out any part from a piezoelectric strain.", "The remaining notes are on the crystal's structure and ground state.", "The gap in r²SCAN is typically 20 to 30% too narrow, by our tests."], "structure": {"cell": {"a": 8.721, "b": 8.588, "c": 4.936}, "sites": [["N", "4a", 0.0039, 0.1946, 0], ["H", "4a", 0.0068, 0.2938, 0.1146], ["H", "4a", 0.01, 0.2251, 0.8001], ["H", "4a", 0.0976, 0.8627, 0.5436], ["H", "4a", 0.0993, 0.1295, 0.0539], ["Be", "4a", 0.1748, 0.4072, 0.4858], ["P", "4a", 0.1841, 0.5855, 0.9862], ["O", "4a", 0.0104, 0.6076, 0.9929], ["O", "4a", 0.2328, 0.455, 0.1833], ["O", "4a", 0.2357, 0.5383, 0.6986], ["O", "4a", 0.2385, 0.2373, 0.5673]], "relaxed_in": "r²SCAN", "starting_structure": "a calculated one from the Materials Project"}, "values": {"static_permittivity": 6.62, "electronic_permittivity": 2.47, "ionic_permittivity": 4.15, "refractive_index": 1.57, "principal_refractive_indices": [1.563, 1.568, 1.584], "birefringence": 0.021, "reflectance_below_the_gap": 0.049, "electronic_polarisability_Å3_per_formula_unit": 7.25, "static_permittivity_tensor": [[7.48, 0, 0], [0, 6.19, 0], [0, 0, 6.18]], "electronic_permittivity_tensor": [[2.51, 0, 0], [0, 2.44, 0], [0, 0, 2.46]], "born_charges_e": [{"site": "N", "mean": -0.72, "tensor": [[-0.89, 0.04, 0.02], [-0.03, -0.63, 0.1], [-0.05, 0.08, -0.65]]}, {"site": "H1", "mean": 0.46, "tensor": [[0.33, -0.01, -0.06], [0.01, 0.49, 0.2], [-0.03, 0.2, 0.56]]}, {"site": "H2", "mean": 0.46, "tensor": [[0.39, -0.05, -0.01], [-0.05, 0.38, -0.19], [-0.05, -0.22, 0.61]]}, {"site": "H3", "mean": 0.55, "tensor": [[0.87, 0.37, 0.21], [0.41, 0.48, 0.13], [0.14, 0.06, 0.31]]}, {"site": "H4", "mean": 0.57, "tensor": [[0.87, -0.38, 0.25], [-0.33, 0.43, -0.11], [0.3, -0.17, 0.42]]}, {"site": "Be", "mean": 2.08, "tensor": [[2.04, -0.16, 0.04], [-0.03, 2.12, -0.12], [0.01, 0.16, 2.08]]}, {"site": "P", "mean": 3.47, "tensor": [[3.46, 0.17, 0.05], [0.06, 3.49, -0.01], [0.02, -0.04, 3.45]]}, {"site": "O1", "mean": -1.76, "tensor": [[-2.77, 0.11, 0], [0.11, -1.18, 0.03], [0.01, -0.02, -1.33]]}, {"site": "O2", "mean": -1.72, "tensor": [[-1.43, 0.25, 0.08], [0.27, -1.74, 0.61], [0.01, 0.58, -1.99]]}, {"site": "O3", "mean": -1.72, "tensor": [[-1.44, -0.16, 0.28], [-0.16, -1.45, -0.43], [0.25, -0.5, -2.28]]}, {"site": "O4", "mean": -1.67, "tensor": [[-1.44, 0.79, 0.08], [0.67, -2.39, -0.08], [0.11, -0.14, -1.18]]}], "infrared_active_frequencies_cm-1": [68, 122, 123, 134, 135, 155, 155, 169, 177, 179, 184, 185, 191, 202, 206, 211, 220, 222, 227, 251, 269, 270, 277, 285, 302, 306, 312, 361, 367, 374, 392, 404, 413, 421, 437, 446, 447, 469, 474, 487, 508, 514, 525, 535, 551, 557, 619, 635, 685, 689, 728, 736, 737, 743, 744, 749, 769, 1014, 1014, 1020, 1023, 1032, 1061, 1094, 1096, 1097, 1103, 1186, 1190, 1444, 1446, 1448, 1469, 1477, 1480, 1499, 1511, 1513, 1722, 1724, 1725, 1725, 1729, 1734, 3127, 3129, 3135, 3155, 3171, 3182, 3383, 3384, 3388, 3415, 3415, 3416], "permittivity_that_each_adds": [0.02, 0.0, 0.07, 0.03, 0.08, 0.36, 0.01, 0.1, 0.01, 0.01, 0.04, 0.43, 0.1, 0.11, 0.24, 0.62, 0.02, 0.0, 0.06, 0.0, 0.07, 0.02, 0.0, 0.01, 0.0, 0.0, 0.01, 0.0, 0.0, 0.0, 0.01, 0.0, 0.0, 0.07, 0.01, 0.0, 0.01, 0.07, 0.0, 0.01, 0.01, 0.11, 0.03, 0.23, 0.0, 0.15, 0.0, 0.08, 0.13, 0.0, 0.04, 0.07, 0.05, 0.0, 0.07, 0.0, 0.0, 0.01, 0.14, 0.0, 0.0, 0.06, 0.02, 0.11, 0.0, 0.08, 0.0, 0.0, 0.01, 0.01, 0.01, 0.0, 0.01, 0.0, 0.0, 0.02, 0.0, 0.0, 0.0, 0.0, 0.0, 0.0, 0.0, 0.0, 0.0, 0.0, 0.01, 0.0, 0.03, 0.0, 0.01, 0.0, 0.0, 0.0, 0.01, 0.0], "other_optical_frequencies_cm-1": [52, 107, 173, 190, 207, 235, 255, 280, 309, 321, 370, 405, 428, 456, 485, 509, 557, 721, 742, 793, 1016, 1052, 1104, 1197, 1461, 1480, 1496, 1720, 1739, 3139, 3169, 3399, 3414], "highest_polar_longitudinal_frequency_cm-1": 3437}, "ground_state": {"method": "r²SCAN", "program": "dft", "energy_above_hull_meV_per_atom": 0, "magnetic_order": "none"}, "notes_on_the_results": {"notes": ["Of the 4.15 that the ions add to the mean permittivity, 0.62 comes from the vibration at 211 cm⁻¹ (kinetic energy 50% N, 27% O and 20% H), 0.43 from that at 185 cm⁻¹ (59% N, 25% H and 13% O) and 0.36 from that at 155 cm⁻¹ (62% O, 24% N and 10% H). The polar vibrations' mean frequency, weighted by what each adds and taken over inverse squares, is 238 cm⁻¹. That leaves out those under 134 cm⁻¹, which together add only 0.08.", "The lowest optical vibration's kinetic energy is 91% O, and the highest one's 92% H."], "on_the_method": {"known_error": "In our tests against measurements, in r²SCAN, electronic permittivities of main-group and closed-shell compounds were typically 4% too high (65 crystals), and static ones under 20 were 4% off (85, mostly measured at room temperature), but no tested crystal was molecular or hydrogen-bonded."}}, "run_times": {"this_property": ["r²SCAN DFPT Γ-point phonons, permittivity and Born charges with their ground state (44 atoms, 24 k-points, further k-points of its own for the field's response): 90 s on 16 vCPUs (AMD EPYC)."]}}